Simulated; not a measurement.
{"formula": "La5In2", "space_group": "Ibam", "property": "electric field gradients and quadrupole couplings", "method": {"name": "r²SCAN", "program": "dft", "known_error": "These runs use the DFT code's usual PAW data, as the ground state did."}, "notes": ["The gradients are for atoms at rest. Vzz is the tensor's principal value of largest size. A coupling is the size of eQVzz/h, for the isotope's tabulated quadrupole moment Q (Stone, IAEA, INDC(NDS)-0833, 2021). A site's number counts its element's sites in the structure's order.", "Spin–orbit coupling is left out, which can move the gradients at and beside In. In our tests it moved some heavy elements' by next to nothing, and Bi's in Bi₂Se₃ by over half.", "The gradients are those of the magnetic state, whose order, uneven filling of the orbitals or slight distortion can give a site a gradient or an asymmetry that the structure's symmetry forbids. Where it makes a site's atoms differ, the largest is given. An NQR line leaves out the hyperfine field of that order, which would split it."], "caution": "Some of these results are doubtful; see the notes after them.", "values": {"sites": {"La1": {"Vzz_1e21_V_per_m2": 7.47, "asymmetry": 0.22, "isotope": "139La", "quadrupole_coupling_size_MHz": 37.2, "highest_NQR_line_MHz": 7.94}, "La2": {"Vzz_1e21_V_per_m2": -14.4, "asymmetry": 0.68, "isotope": "139La", "quadrupole_coupling_size_MHz": 71.9, "highest_NQR_line_MHz": 14.7}, "La3": {"Vzz_1e21_V_per_m2": -11.8, "asymmetry": 0.75, "isotope": "139La", "quadrupole_coupling_size_MHz": 58.6, "highest_NQR_line_MHz": 11.8}, "In": {"Vzz_1e21_V_per_m2": 3.1, "asymmetry": 0.44, "Vzz_axis": "towards a neighbouring La", "isotope": "115In", "quadrupole_coupling_size_MHz": 57.8, "highest_NQR_line_MHz": 9.48}}}, "structure": {"cell": {"a": 8.675, "b": 15.528, "c": 7.009}, "sites": [["La", "4a", 0, 0, 0.25], ["La", "8g", 0, 0.2394, 0.25], ["La", "8j", 0.1612, 0.417, 0], ["In", "8j", 0.2321, 0.626, 0]], "relaxed_in": "r²SCAN", "starting_structure": "a calculated one from the Alexandria database"}, "ground_state": {"method": "r²SCAN", "program": "dft", "energy_above_hull_meV_per_atom": 36, "magnetic_order": "antiferromagnetic", "kind_of_order_is_decided_in_this_method": false}, "notes_on_the_results": {"notes": ["By Löwdin's projections in the DFT code, In's p orbital along the axis of Vzz holds 0.79 electrons, and the two across it 0.81 each on average. These counts move charge from anions to cations, so they compare only between sites with like neighbours, and to about 0.03 electron. In our tests an imbalance of under 0.2 electron followed the gradient poorly.", "At La1, La2 and La3, a coarser mesh of k-points may change the gradient by up to a quarter, or by 0.04 × 10²¹ V/m² where it is small.", "The remaining notes are on the crystal's structure and ground state.", "The magnetic order is undecided, since the lowest states are too close to rank with confidence. DFT often gives a metal weak moments that the real one lacks, so this one's may not be real."]}, "run_times": {"this_property": ["r²SCAN single point with electric field gradients (28 atoms, 135 k-points, spin-polarised): 18 min on 16 vCPUs (Intel Xeon).", "r²SCAN single point with electric field gradients on a coarser k-mesh as a check (28 atoms, 64 k-points, spin-polarised): 7.8 min on 16 vCPUs (Intel Xeon).", "r²SCAN single point (28 atoms, 128 k-points, spin-polarised): 6.5 min on 16 vCPUs (AMD EPYC).", "Together these used 8.7 vCPU-hours."]}}